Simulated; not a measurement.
{"formula": "PbSbO2Cl", "space_group": "Cmcm", "property": "Seebeck coefficient against doping and temperature", "of": {"carriers": "holes"}, "method": {"name": "Boltzmann equation at a constant relaxation time, on r²SCAN's bands with spin–orbit coupling", "program": "The DFT code and BoltzTraP2 26.3.1", "known_error": "In our only tests with gaps over 1 eV in r²SCAN, on three oxides and TiCoSb, whose gaps reach 2.2 eV, it fell short of all 14 measured coefficients, typically by a third."}, "notes": ["BoltzTraP2 interpolated the bands from 187 k-points that symmetry leaves distinct, and misses further points near the edges by about 1 meV.", "Each mass is that of one parabolic band with as many holes and the same conductivity or Seebeck coefficient.", "The values without an axis are for grains of all orientations side by side.", "While one sign of carrier conducts, the coefficient depends on how the relaxation time changes with energy, and not on its length. The second set of values has scattering in proportion to the density of states, which in doped crystals missed measurements by more, nearly always falling short, and sometimes had the wrong sign.", "The highest power factor is sought among the dopings of 10¹⁷ to 10²¹ per cm³ that give the coefficient the carriers' own sign, and leave the Fermi level within 0.5 eV of the gap.", "Doping only moves the Fermi level in the static crystal's bands, which is crude at 10²¹ per cm³. Phonon drag and polarons are left out, and whether the crystal can be so doped or so heated isn't calculated.", "The remaining notes are on the crystal's structure and ground state.", "The gap in r²SCAN is typically 20 to 30% too narrow, by our tests.", "With spin–orbit coupling a gap in r²SCAN is usually too narrow, so it needn't be nearer the real one than the gap without."], "structure": {"cell": {"a": 5.632, "b": 12.356, "c": 5.457}, "sites": [["Pb", "4c", 0, 0.1178, 0.25], ["Sb", "4c", 0, 0.4215, 0.25], ["O", "8e", 0.2741, 0, 0], ["Cl", "4c", 0, 0.7569, 0.25]], "relaxed_in": "r²SCAN", "starting_structure": "a measured one from the Crystallography Open Database"}, "values": {"net_doping_per_cm3": [1e+18, 1e+19, 1e+20, 1e+21], "seebeck_coefficient_microvolt_per_K": {"300 K": [610, 412, 216, 58], "600 K": [686, 488, 291, 116], "900 K": [738, 540, 343, 160]}, "seebeck_coefficient_with_scattering_by_density_of_states_microvolt_per_K": {"300 K": [586, 388, 194, 26], "600 K": [648, 449, 252, 62], "900 K": [690, 492, 295, 108]}, "seebeck_coefficient_by_axis_microvolt_per_K": {"a": {"300 K": [643, 444, 245, 68], "600 K": [714, 516, 318, 136], "900 K": [763, 564, 367, 178]}, "b": {"300 K": [597, 399, 203, 45], "600 K": [665, 467, 270, 89], "900 K": [708, 509, 312, 123]}, "c": {"300 K": [642, 444, 246, 79], "600 K": [724, 526, 329, 150], "900 K": [783, 585, 388, 202]}}, "conductivity_over_relaxation_time_1e18_per_ohm_m_s": {"300 K": [0.017, 0.17, 1.7, 15], "600 K": [0.016, 0.16, 1.5, 13], "900 K": [0.013, 0.13, 1.3, 12]}, "conductivity_over_relaxation_time_by_axis_1e18_per_ohm_m_s": {"a": {"300 K": [0.006, 0.06, 0.64, 7.9], "600 K": [0.0069, 0.07, 0.71, 7.2], "900 K": [0.0068, 0.068, 0.68, 6.5]}, "b": {"300 K": [0.036, 0.36, 3.5, 25], "600 K": [0.029, 0.29, 2.8, 21], "900 K": [0.022, 0.22, 2.2, 17]}, "c": {"300 K": [0.0089, 0.09, 0.95, 12], "600 K": [0.011, 0.11, 1.1, 12], "900 K": [0.011, 0.11, 1.1, 12]}}, "fermi_level_below_the_valence_band_top_eV": {"300 K": [-0.13, -0.07, 0.0, 0.14], "600 K": [-0.3, -0.18, -0.06, 0.11], "900 K": [-0.5, -0.32, -0.14, 0.08]}, "conductivity_mass_in_electron_masses": {"300 K": [1.7, 1.7, 1.7, 1.8], "600 K": [1.8, 1.8, 1.8, 2.1], "900 K": [2.1, 2.1, 2.1, 2.4]}, "seebeck_mass_in_electron_masses": {"300 K": [2.5, 2.5, 2.4, 2.0], "600 K": [2.2, 2.2, 2.2, 2.1], "900 K": [2.2, 2.2, 2.2, 2.2]}, "highest_power_factor_over_relaxation_time_1e10_W_per_m_K2_s": {"300 K": 8.7, "600 K": 19, "900 K": 30}, "doping_at_that_power_factor_per_cm3": {"300 K": 2e+20, "600 K": 5e+20, "900 K": 1e+21}, "seebeck_coefficient_at_that_power_factor_microvolt_per_K": {"300 K": 160, "600 K": 159, "900 K": 162}, "gap_of_these_bands_eV": 2.2}, "ground_state": {"method": "r²SCAN", "program": "dft", "energy_above_hull_meV_per_atom": 0, "magnetic_order": "none"}, "notes_on_the_results": {"notes": ["The bands have a gap of 2.20 eV, against a gap of 2.36 eV without spin–orbit coupling.", "Within 0.3 eV of their top, the valence bands have maxima at Γ (one valley) and at a point near k = (0.38, 0.96, 0.37) (4 valleys, 0.25 eV lower). Here k is in the reciprocal axes of the conventional cell. Valleys with a barrier of under 15 meV between them count as one."]}, "run_times": {"this_property": ["r²SCAN+SOC single point with band energies, 3 runs (10 atoms, 48 k-points): from 11 s (bands at 42 k-points) to 20 s (bands at 134 k-points) on 16 vCPUs (AMD EPYC), summing to 43 s.", "BoltzTraP2, band interpolation and Boltzmann transport (10 atoms, 6 bands, 187 irreducible k-points): 4 s on 4 vCPUs (AMD EPYC).", "BoltzTraP2, band interpolation and search for valleys (10 atoms, 6 bands, 187 irreducible k-points): 3 s on 4 vCPUs (AMD EPYC).", "Together these used 12 vCPU-minutes."]}}